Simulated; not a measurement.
{"formula": "Co2Fe3Ti(PO4)6", "space_group": "R3", "property": "refractive index and optical absorption", "method": {"name": "r²SCAN+U by independent particles, moved to HSE06's gap, without excitons, local fields, phonons or spin–orbit coupling", "program": "dft", "known_error": "We have no test on magnets, and in our tests on 54 other crystals with direct gaps over 1.2 eV, it missed the refractive index measured below the gap by 3% on average."}, "notes": ["HSE06 can hold up moments and open a false gap in a compound that is really a metal, as many with one d electron or a mixed valence are.", "The onsets share the error of HSE06's gap. In our tests on 44 magnetic insulators of 3d metals, HSE06 missed the measured gap, mostly an edge of absorption, by 0.7 eV on average, and was usually too wide.", "The remaining notes are on the crystal's structure and ground state.", "In our tests on oxides, the gap in r²SCAN with a U missed measured ones by 0.5 eV on average, and was about as often too wide as too narrow.", "r²SCAN+U can choose the wrong magnetic order, or give one to a crystal that really has none."], "caution": "Some of these results are doubtful; see the notes after them.", "values": {"refractive_index_at_long_wavelengths": 2.02, "electronic_permittivity": 4.08, "refractive_index_at_589_nm": 1.56, "refractive_index_at_589_nm_by_polarisation": {"across c": 1.56, "along c": 1.58}, "birefringence_at_long_wavelengths": 0.125, "birefringence_at_589_nm": 0.085, "abbe_number": null, "onset_of_direct_absorption_at_1_per_μm_eV": 1.45, "onset_above_band_gap_eV": 0.02, "onset_of_direct_absorption_at_10_per_μm_eV": 1.58, "direct_absorption_at_589_nm_per_μm": 9.2, "efficiency_of_an_ideal_solar_cell_0.5_μm_thick_by_direct_absorption_percent": 31.7}, "structure": {"cell": {"a": 8.56, "c": 20.327}, "sites": [["Co", "3a", 0, 0, -0.0005], ["Co", "3a", 0, 0, 0.4994], ["Fe", "3a", 0, 0, 0.1424], ["Fe", "3a", 0, 0, 0.353], ["Fe", "3a", 0, 0, 0.644], ["Ti", "3a", 0, 0, 0.8547], ["P", "9b", 0.0007, 0.7044, 0.2473], ["P", "9b", 0.0375, 0.369, 0.4152], ["O", "9b", 0.0056, 0.8042, 0.3096], ["O", "9b", 0.0109, 0.1947, 0.809], ["O", "9b", 0.0072, 0.83, 0.9221], ["O", "9b", 0.0209, 0.182, 0.4278], ["O", "9b", 0.1416, 0.6779, 0.8528], ["O", "9b", 0.1434, 0.4612, 0.3538], ["O", "9b", 0.1625, 0.4849, 0.7399], ["O", "9b", 0.1707, 0.684, 0.2376]], "relaxed_in": "r²SCAN+U (U = 2.3 eV on Co, 2.5 eV on Fe and 1.4 eV on Ti)", "starting_structure": "a calculated one from the Materials Project"}, "ground_state": {"method": "r²SCAN+U", "program": "dft", "energy_above_hull_meV_per_atom": 39, "magnetic_order": "ferrimagnetic", "kind_of_order_is_decided_in_this_method": false}, "notes_on_the_results": {"notes": ["Every transition is moved up by 1.19 eV, which makes the least direct gap 1.44 eV, as in HSE06. That is also its band gap, to within 0.02 eV.", "The transition across r²SCAN+U's least direct gap, at Γ, is forbidden or nearly so: its Kane energy 2|p|²/m is under 0.01 eV. No transition at that point up to 3.0 eV higher has a mean Kane energy of 1 eV.", "The polarisations' onsets lie close together: their spread, from where one reaches 1 per μm to where all do, is 0.06 eV.", "Up to 8 eV, the mean ε₂, smoothed by 0.1 eV, has peaks of 3.7 at 1.7 eV, 0.67 at 3.1 eV and 2.7 at 5.5 eV.", "Light of 589 nm lies above the direct gap, so the index there is the real part of a complex one, which we haven't tested and which can change fast with the wavelength. The mean index rises by 0.1477 from 656 to 486 nm, for an Abbe number of 3.8, which doesn't count, since the crystal absorbs at or near those wavelengths.", "Sunlight (AM1.5G) offers 31.6 mA/cm² above the band gap of 1.43 eV, of which a film 500 nm thick on a mirror, with no reflection at its front, absorbs 30.4. With only the radiative loss of a perfect absorber with that gap, a film's efficiency would be 31.7%. That is as uncertain as the absorption near the edge.", "The shift exceeds the gap that it corrects, so the strength of the absorption near the edge is uncertain. Where that absorption is strong, the index is uncertain too, even at long wavelengths. In a magnet one shift for all transitions is crude, and those within an ion's own shell, which colour many such crystals, are missing.", "The order of its spins splits polarisations that the given structure makes alike, so the spread of the onsets is unsure, and the birefringence may owe something to that order.", "The remaining notes are on the crystal's structure and ground state.", "The magnetic order is undecided, since the runs disagree on how the lowest states rank.", "Against the structure on which the magnetic orders were first compared, the lowest one's relaxation strains the crystal by up to 1.1% and shifts atoms by up to 0.09 Å."]}, "run_times": {"this_property": ["HSE06 single point with band energies (36 atoms, 3×3×3 k-mesh, bands at 7 k-points, spin-polarised): 2.5 min on 32 vCPUs (AMD EPYC).", "r²SCAN+U single point with independent-particle optics, 2 runs (36 atoms, 6×6×6 k-mesh, spin-polarised): 39 min (1 k-point for the optics, 71 empty bands) and 1.8 h (128 empty bands, k·p interpolation between the k-points) on 16 vCPUs (AMD EPYC).", "Together these used 40 vCPU-hours."]}}